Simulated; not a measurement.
{"title": "C in place of P, by its depth in GaP(001)-2×4 with mixed dimers", "sort": "surface segregation", "process": "epitaxy on GaP from the vapour, or its doping, pretreatment or contamination", "equation": "C (deep) + P (shallow) → C (shallow) + P (deep)", "surface": "GaP(001)-2×4 with mixed dimers: one Ga–P dimer on a whole layer of paired Ga atoms. It is clean.", "series": [{"series": "surface segregation, as the crystal changes (dopant: C; its sublattice: anion sites; face: (001)-2×4 with mixed dimers; cover: none)", "what_changes": "the crystal", "here": "GaP"}, {"series": "surface segregation, as the dopant changes (its sublattice: anion sites; crystal: GaP; face: (001)-2×4 with mixed dimers; cover: none)", "what_changes": "the dopant", "here": "C"}, {"series": "surface segregation, as the face changes (dopant: C; its sublattice: anion sites; crystal: GaP; cover: none)", "what_changes": "the face", "here": "(001)-2×4 with mixed dimers"}], "method": {"slab": "The slab has 11 atomic layers, and was built at the bulk's r²SCAN+rVV10 lattice constants. Its lowest two layers are held, as is the underside's ending of H on three dangling bonds in four. The top's reconstruction and cover were chosen, and weren't tested against others. The dopant was relaxed from the lattice's sites. No other form, such as an interstitial, was searched for. For this record DFT relaxed all but the 56 held atoms of the slab's 188 (Ga₈₂P₈₁CH₂₄), in a periodic cell of 15.38 by 15.38 Å at 90° (2.36 nm²) that is 27.5 Å high.", "dft": "Plane-wave PAW DFT in our DFT code, with a cutoff of 510 eV (around which the plane waves fade out), the single k-point (0.25, 0.25), Gaussian smearing of 0.02 eV and a dipole correction. Structures were converged on r²SCAN+rVV10's own forces, to 0.03 eV/Å unless a doubt says otherwise, by our optimiser, in which a learned potential only chooses the next point. Each energy is then a single point with a search for lower electronic states, magnetic ones included. The values in HSE06-D3(BJ), rev-vdW-DF2 and RPBE are such single points on r²SCAN+rVV10's structures, and not those methods' own minima or saddles. RPBE has no dispersion term, so can put a state that dispersion binds, as it does a large adsorbed molecule, far too high.", "search": "Each slab was relaxed by DFT from the built lattice, with no search for rebuilt forms, so a lower form may exist.", "warnings": "The optimiser's points go through the program's interface for dynamics, which can warn of a trajectory's energy whenever the search jumps to an unrelated structure. A real change of electronic state at a given structure shows against its single point, and is then listed as a doubt."}, "known_errors": ["This sort of step missed our check against measurements. Against 6 measured segregation enthalpies on Si(001) and Ge(001), r²SCAN+rVV10 was off by 0.29 eV on average (53% of their mean size), and too low in 4. On the same structures the error was 0.30 eV (53%) in HSE06-D3(BJ), 0.26 eV (47%) in rev-vdW-DF2, 0.28 eV (51%) in RPBE. Of 9 differences over 0.3 eV between those cases, r²SCAN+rVV10 had the right sign in 8, and was off by 0.39 eV (72%) on average. The references are all one laboratory's, from growth that may not have reached equilibrium, and no compound was checked.", "On our structures, mostly of non-metals, VASP's single points repeated 133 of r²SCAN+rVV10's barriers to 0.008 eV on average (1% of their mean size), and 159 reaction energies to 0.012 eV (1%). A finer k-mesh moved such values by under 0.01 eV on average (under 1%), and by 0.17 eV at most.", "Segregation energies can depend more on the k-mesh than that average, where the dopant gives a carrier. A dopant can also give its carrier to the surface's own states, and its energy then needn't have levelled off by the deep reference's layer.", "Energies are electronic ones, extrapolated to no smearing, with no zero-point, thermal or entropy terms and no spin–orbit coupling. They hold for this slab and coverage, and the slab's size wasn't varied for this case."], "doubts": ["Some of these results are doubtful; see the notes after them."], "values": [{"quantity": "segregation energy to the top atomic layer", "definition": "The neutral slab's energy with the C atom there, less that with it in the seventh atomic layer, so it's negative where the shallower site is favoured. There is one C atom to 236 Å² of the face, so neither state is the dilute bulk's. Where a layer has several such sites, the lowest counts.", "eV": {"r²SCAN+rVV10": 0.63, "HSE06-D3(BJ)": 0.39, "rev-vdW-DF2": 0.77, "RPBE": 0.7}, "agreement": "The slab's 3 methods with dispersion agree on the sign, and span 0.38 eV, or 60% of r²SCAN+rVV10's value. RPBE, without dispersion, has the same sign as r²SCAN+rVV10."}, {"quantity": "segregation energy to the third atomic layer", "definition": "As for the value before, at this site.", "eV": {"r²SCAN+rVV10": 0.02, "HSE06-D3(BJ)": -0.02, "rev-vdW-DF2": 0.08, "RPBE": 0.06}, "agreement": "The slab's 3 methods with dispersion lie on both sides of zero, and span 0.10 eV."}, {"quantity": "segregation energy to the fifth atomic layer", "definition": "As for the value before, at this site.", "eV": {"r²SCAN+rVV10": -0.08, "HSE06-D3(BJ)": -0.1, "rev-vdW-DF2": -0.08, "RPBE": -0.08}, "agreement": "The slab's 3 methods with dispersion agree on the sign, and span 0.02 eV. RPBE, without dispersion, has the same sign as r²SCAN+rVV10."}], "notes": ["HSE06-D3(BJ)'s values are less sure, since the program warned of the state “C in the third atomic layer”, the state “C in the fifth atomic layer” and the state “C in the seventh atomic layer” (gap may close)."], "states": {"about": "All of these are r²SCAN+rVV10's, unless a key names another method. An atom's number is its place in the cell, and a bonded neighbour is any atom within about 1.3 times the sum of the covalent radii, which at a saddle can be a mere contact. Atoms' moments are Hirshfeld's. A slab's gap and edges are those of the whole thin slab at its k-points, surface states and underside included, so they aren't the material's own. Those points omit Γ, so they can overstate even the slab's gap, and serve only to compare states. The dipole is the whole cell's, and is positive where its positive end is on top.", "each": [{"state": "C in the top atomic layer", "formula": "Ga₈₂P₈₁CH₂₄", "forms_relaxed_by_dft": 1, "bonded_neighbours_Å": {"C3": "Ga15 1.99, Ga14 1.99, Ga2 2.01"}, "bader_charges_e": {"C3": -1.17}, "moments_muB": {"cell": 1.0, "C3": 0.62}, "gap_eV": {"r²SCAN+rVV10": 0.95, "HSE06-D3(BJ)": 1.36}, "band_edges_from_the_vacuum_eV": {"r²SCAN+rVV10": {"highest_filled": -4.79, "lowest_empty": -3.84}, "HSE06-D3(BJ)": {"highest_filled": -4.92, "lowest_empty": -3.56}}, "dipole_e_Å": -0.16, "positions_Å": "Ga2 7.75 6.90 20.04; C3 7.75 8.90 19.86; Ga14 6.06 9.52 18.99; Ga15 9.43 9.52 18.99"}, {"state": "C in the third atomic layer", "formula": "Ga₈₂P₈₁CH₂₄", "forms_relaxed_by_dft": 4, "bonded_neighbours_Å": {"C30": "Ga46 1.99, Ga47 2.00, Ga14 2.02, Ga10 2.06"}, "bader_charges_e": {"C30": -1.44}, "moments_muB": {"cell": 1.0, "P3": 0.16}, "gap_eV": {"r²SCAN+rVV10": 0.11, "HSE06-D3(BJ)": 0.27}, "band_edges_from_the_vacuum_eV": {"r²SCAN+rVV10": {"highest_filled": -4.87, "lowest_empty": -4.76}, "HSE06-D3(BJ)": {"highest_filled": -4.97, "lowest_empty": -4.7}}, "dipole_e_Å": -0.31, "positions_Å": "Ga10 5.70 6.09 18.84; Ga14 5.95 9.31 18.72; C30 5.80 7.68 17.53; Ga46 4.14 7.70 16.45; Ga47 7.48 7.68 16.45"}, {"state": "C in the fifth atomic layer", "formula": "Ga₈₂P₈₁CH₂₄", "forms_relaxed_by_dft": 3, "bonded_neighbours_Å": {"C59": "Ga75 2.01, Ga47 2.01, Ga74 2.01, Ga43 2.01"}, "bader_charges_e": {"C59": -1.45}, "moments_muB": {"cell": 0.73}, "gap_eV": {"r²SCAN+rVV10": 0.03, "HSE06-D3(BJ)": 0.13}, "band_edges_from_the_vacuum_eV": {"HSE06-D3(BJ)": {"highest_filled": -5.0, "lowest_empty": -4.87}}, "dipole_e_Å": -0.27, "positions_Å": "Ga43 7.75 4.14 16.17; Ga47 7.74 7.41 16.09; C59 7.74 5.75 14.96; Ga74 6.07 5.75 13.83; Ga75 9.41 5.76 13.83"}, {"state": "C in the seventh atomic layer", "formula": "Ga₈₂P₈₁CH₂₄", "forms_relaxed_by_dft": 3, "bonded_neighbours_Å": {"C94": "Ga74 2.02, Ga78 2.02, Ga110 2.02, Ga111 2.03"}, "bader_charges_e": {"C94": -1.46}, "moments_muB": {"cell": 0.59}, "gap_eV": {"r²SCAN+rVV10": 0.02, "HSE06-D3(BJ)": 0.11}, "band_edges_from_the_vacuum_eV": {"HSE06-D3(BJ)": {"highest_filled": -4.95, "lowest_empty": -4.84}}, "dipole_e_Å": -0.15, "positions_Å": "Ga74 5.81 6.03 13.45; Ga78 5.82 9.35 13.45; C94 5.82 7.69 12.31; Ga110 4.15 7.69 11.17; Ga111 7.46 7.69 11.12"}]}, "notes_on_the_results": {"doubts": ["As DFT relaxed the state “C in the top atomic layer”, C3–Ga14 and C3–Ga15 formed."]}, "run_times": ["a run of our DFT code that needed more memory, 11 runs (188 atoms): 858 to 2,244 s each on 16 vCPUs (AMD EPYC, Intel Xeon, Intel Xeon 6975P-C).", "r²SCAN+rVV10 relaxation in our DFT code, with the learned potential PET-MAD choosing the steps, 11 runs (188 atoms): 956 to 4,657 s each on 32 vCPUs (AMD EPYC, Intel Xeon).", "r²SCAN+rVV10 single point in our DFT code, with a search for lower electronic states, 11 runs (188 atoms): 252 to 804 s each on 16 vCPUs (AMD EPYC, Intel Xeon, Intel Xeon 6975P-C, Intel Xeon Platinum 8488C).", "rev-vdW-DF2 single point in our DFT code, with a search for lower electronic states, 4 runs (188 atoms): 207 to 944 s each on 16 vCPUs (AMD EPYC, Intel Xeon).", "RPBE single point in our DFT code, with a search for lower electronic states, 4 runs (188 atoms): 191 to 450 s each on 16 vCPUs (AMD EPYC, Intel Xeon).", "HSE06-D3(BJ) single point in our DFT code, with a search for lower electronic states (188 atoms): 2,164 s on 32 vCPUs (Intel Xeon).", "HSE06-D3(BJ) single point in our DFT code, with a search for lower electronic states, 3 runs (188 atoms): 39 to 50 s each on one H100."]}